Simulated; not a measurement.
{"material": "amorphous SiO₂/largely crystalline HfO₂ with an oxide layer of Nd, at 3.6×10¹⁴ cations/cm²", "family": "thinner and thicker dipole layers between amorphous silica and largely crystalline hafnia", "design": {"dopant": "Nd", "codopant": null, "share": 50, "cations": 4}, "added_cations_1e14_per_cm2": {"Nd": 3.63}, "method": "Learned potentials made this structure. NEP89 quenched the two films, and PET-MAD relaxed them, and then, with every mass set to 25 u, melted the middle of the stack at 5000 K, held it at 3200 K for 4.5 ps, cooled it to 1400 K in 9 ps and then to 100 K, and relaxed it. r²SCAN in our DFT code at 500 eV (PAW, Γ point, dipole correction) then relaxed it for up to 12 steps, towards 0.12 eV/Å. Atoms tagged 0 stayed where the potentials put them, and those tagged 2 moved as one body. The undoped stacks' and crystalline oxides' values were calculated beforehand in our DFT code, with the same PAW files. A threshold shift is the vacuum step of a blank, which is the same stack with a layer of HfO₂, less this stack's. The learned potential is poor for open 4f shells, so it melted La in place of Nd, and only the DFT relaxation tells the two apart. There Nd is trivalent, with its 4f electrons held in the core, so their levels are left out of the gap. The blank's layer has as many cations as this one. What HSE06 adds to the blank is taken from a blank with eight. No cell was tested for whether bonds still join the silica to the hafnia.", "check_against_measurements": "At this dose the method failed its check. With La, Al and Y, mean shifts from the blank were 0.165 V off, where predicting no shift gives 0.166, though the three came out in the measured order. From the stack with no layer, which wasn't the check's zero, they were 0.05 V off. The measured values were interpolated or scaled from other doses, and the other elements and quantities are unchecked at this one. No measured shift was compared for Nd.", "limits": "There is no silicon channel, gate metal or fixed charge, and the layer was put at the interface by hand. The potentials have no explicit long-range electrostatics. PET-MAD's energies favour large dipoles more than r²SCAN's do, so it probably exaggerates differences between layers. The slab's free faces can set its gap. The melt's height is fixed by an assumed volume for each oxide, which the added thickness mostly repeats.", "note": "This is one small glass. Its step scatters from glass to glass by 0.6 to 1.2 V, depending on the layer, so only the mean of many is a prediction. A state's shares are as our DFT code divides it among the atoms, and another division would give other shares.", "caution": "Some of these results are doubtful; see the notes after them.", "zero_of_the_shifts": "The blank only adds HfO₂ to HfO₂, which should shift nothing, yet its vacuum step lies 0.21 ± 0.05 V from that of the stack with no layer, for an unknown cause. So the zero of these shifts is unsure by about that much, and those from the blank were mostly more negative than the measured ones.", "threshold_shift_of_all_cells_V": {"mean": -0.3, "standard_error": 0.073, "cells": 127, "mean_from_the_stack_with_no_layer": -0.086}, "r2SCAN": {"vacuum_step_hafnia_less_silica_eV": -1.085, "slab_gap_eV": 4.565, "highest_filled_state_shares": {"O": 0.95, "Si": 0.0, "Hf": 0.05, "Nd": 0.0}, "lowest_empty_state_shares": {"O": 0.39, "Si": 0.0, "Hf": 0.6, "Nd": 0.0}, "threshold_shift_V": -0.137, "largest_force_left_eV_per_angstrom": 0.115, "dopants": {"Nd": {"effective_coordination_number": 5.72, "oxygen_bond_angstrom": 2.398, "share_of_its_oxygens_on_Si": 0.29, "share_of_its_oxygens_on_Hf": 0.81}}, "Si_O_Si_bridges": 44, "oxygens_on_one_Si": 8, "O_O_bonds": 0}, "structure_from_the_learned_potentials": {"cell_angstrom": [10.5, 10.5, 28.0], "elements": "O O Si O Si O Si O O O O Si O Si O O Si O O O O O O Si O O O O Si O O O Si Si Si O O Si O O Si O Si O O Si Si O O Si O Si Si O Si Si O O O O O O O O O O O Si O O Si Si Hf O O Hf O Hf Hf O O O O O O Hf O Hf O O O O O Hf Hf O Hf Hf O O Hf Hf O O Hf Hf Hf O O Hf O Hf O O O O O O Hf Hf O O O Hf O Hf O O O O O O O O O O O O Hf O O O Hf Hf O O Nd Nd O O O Nd O Nd", "tags": "1110001100010010101011111100111101111010010011000101000010111001101101012222221122122222112122221221112112112121112222121212112111211111211211211111111111", "positions_angstrom": [[7.067, 2.582, 10.608], [2.967, 5.413, 10.167], [10.434, 6.874, 12.958], [10.055, 2.446, 9.157], [4.059, 4.326, 6.207], [10.076, 6.903, 7.999], [2.448, 6.628, 11.051], [1.604, 10.024, 12.395], [9.13, 8.247, 6.12], [6.52, 6.773, 7.962], [8.006, 0.011, 6.052], [4.846, 9.514, 10.53], [5.602, 4.932, 6.141], [1.937, 6.441, 5.899], [1.6, 7.512, 9.916], [5.473, 0.71, 6.79], [5.078, 6.578, 12.997], [7.048, 4.171, 8.194], [6.593, 7.016, 12.335], [9.766, 10.467, 7.905], [8.671, 0.503, 10.375], [5.508, 8.129, 10.023], [3.586, 9.715, 9.519], [2.827, 0.65, 9.544], [4.912, 3.752, 9.747], [9.112, 6.303, 12.092], [3.003, 5.303, 5.361], [2.064, 6.485, 7.524], [0.41, 9.955, 13.503], [5.149, 7.481, 14.329], [2.161, 3.173, 9.479], [3.104, 6.422, 16.915], [3.913, 1.186, 6.634], [7.707, 6.488, 11.263], [6.539, 3.873, 9.748], [7.998, 10.255, 15.011], [1.266, 6.439, 12.144], [9.46, 9.825, 6.415], [7.15, 5.102, 10.648], [7.665, 1.368, 8.247], [1.809, 9.397, 6.156], [7.979, 7.559, 10.056], [6.841, 5.403, 7.138], [6.835, 9.361, 8.166], [0.954, 10.14, 14.997], [0.874, 2.394, 10.111], [6.793, 7.977, 9.021], [0.389, 10.054, 5.631], [3.007, 0.001, 5.924], [8.224, 0.812, 13.827], [3.948, 2.685, 5.915], [3.406, 4.181, 9.256], [1.074, 7.456, 8.36], [0.328, 6.162, 5.594], [9.141, 1.09, 8.921], [9.542, 6.713, 6.472], [3.32, 1.216, 11.047], [3.537, 4.511, 7.688], [5.953, 0.191, 10.356], [7.243, 0.609, 12.536], [10.466, 5.965, 14.268], [3.166, 1.264, 8.079], [1.465, 8.93, 7.719], [0.521, 2.914, 11.57], [3.79, 6.881, 11.999], [2.218, 7.992, 5.394], [9.786, 0.656, 13.293], [7.221, 0.987, 10.957], [8.254, 5.712, 6.359], [1.239, 0.799, 9.816], [6.946, 0.243, 7.296], [3.096, 0.215, 12.347], [9.799, 8.748, 22.202], [2.796, 2.251, 20.633], [8.044, 4.655, 22.628], [8.048, 0.84, 21.113], [9.794, 2.253, 20.63], [4.546, 0.84, 21.116], [4.612, 5.098, 17.365], [6.616, 8.929, 16.757], [2.796, 7.498, 20.616], [1.047, 9.892, 22.634], [7.969, 3.613, 18.664], [8.05, 9.897, 22.634], [9.798, 4.971, 20.814], [6.298, 8.749, 22.206], [6.296, 10.225, 20.824], [1.049, 6.086, 21.096], [4.592, 6.312, 19.013], [8.064, 1.103, 18.988], [4.544, 9.896, 22.639], [2.608, 1.316, 16.695], [9.802, 7.499, 20.614], [2.798, 3.504, 22.214], [6.297, 3.507, 22.21], [8.045, 2.211, 22.585], [2.79, 2.51, 18.485], [9.796, 3.505, 22.212], [9.799, 10.225, 20.818], [3.137, 3.801, 16.692], [2.961, 2.446, 15.055], [6.413, 3.745, 14.578], [4.549, 2.209, 22.59], [1.101, 3.636, 18.494], [6.336, 7.753, 18.509], [1.047, 0.84, 21.112], [9.81, 2.598, 18.438], [9.344, 6.602, 16.82], [1.047, 7.45, 22.572], [9.618, 7.632, 18.509], [1.048, 4.649, 22.63], [8.016, 5.049, 17.163], [6.238, 3.85, 16.702], [6.448, 1.095, 17.01], [6.297, 4.972, 20.808], [8.05, 7.456, 22.567], [6.292, 2.251, 20.629], [2.799, 4.969, 20.816], [2.908, 7.623, 18.502], [8.048, 6.089, 21.094], [1.005, 6.749, 18.816], [4.549, 4.653, 22.63], [4.631, 8.801, 18.545], [2.797, 8.747, 22.204], [1.078, 1.068, 18.883], [8.095, 10.381, 17.294], [1.043, 2.206, 22.587], [4.48, 1.127, 18.869], [4.248, 9.572, 12.049], [8.018, 6.304, 18.963], [6.299, 7.502, 20.615], [4.579, 3.653, 18.773], [9.633, 3.901, 16.782], [9.704, 1.236, 16.937], [7.99, 8.912, 18.825], [7.98, 2.43, 14.139], [4.551, 7.456, 22.567], [7.726, 5.216, 15.026], [6.278, 2.409, 18.505], [2.797, 10.224, 20.82], [4.886, 2.588, 14.865], [6.264, 6.374, 16.987], [4.548, 6.088, 21.095], [0.904, 0.018, 16.971], [10.202, 8.466, 13.249], [2.301, 9.175, 17.458], [4.567, 10.231, 16.789], [10.028, 3.699, 13.397], [1.364, 3.516, 14.625], [5.309, 5.0, 13.404], [3.233, 0.952, 13.746], [7.334, 7.627, 14.942], [9.933, 9.198, 17.295], [1.008, 5.233, 16.464]]}, "structure_after_r2SCAN": {"cell_angstrom": [10.5, 10.5, 28.0], "elements": "O O Si O Si O Si O O O O Si O Si O O Si O O O O O O Si O O O O Si O O O Si Si Si O O Si O O Si O Si O O Si Si O O Si O Si Si O Si Si O O O O O O O O O O O Si O O Si Si Hf O O Hf O Hf Hf O O O O O O Hf O Hf O O O O O Hf Hf O Hf Hf O O Hf Hf O O Hf Hf Hf O O Hf O Hf O O O O O O Hf Hf O O O Hf O Hf O O O O O O O O O O O O Hf O O O Hf Hf O O Nd Nd O O O Nd O Nd", "tags": "1110001100010010101011111100111101111010010011000101000010111001101101012222221122122222112122221221112112112121112222121212112111211111211211211111111111", "positions_angstrom": [[7.062, 2.597, 10.581], [2.964, 5.437, 10.131], [10.442, 6.891, 12.856], [10.055, 2.446, 9.157], [4.059, 4.326, 6.207], [10.076, 6.903, 7.999], [2.462, 6.663, 11.002], [1.621, 9.994, 12.272], [9.13, 8.247, 6.12], [6.52, 6.773, 7.962], [8.006, 0.011, 6.052], [4.837, 9.53, 10.491], [5.602, 4.932, 6.141], [1.937, 6.441, 5.899], [1.589, 7.54, 9.9], [5.473, 0.71, 6.79], [5.082, 6.642, 12.879], [7.048, 4.171, 8.194], [6.648, 7.082, 12.294], [9.766, 10.467, 7.905], [8.641, 0.489, 10.351], [5.51, 8.144, 10.009], [3.541, 9.714, 9.525], [2.814, 0.669, 9.553], [4.901, 3.753, 9.744], [9.155, 6.235, 11.993], [3.003, 5.303, 5.361], [2.064, 6.485, 7.524], [0.365, 9.964, 13.307], [5.11, 7.517, 14.214], [2.157, 3.182, 9.493], [3.035, 6.549, 16.624], [3.913, 1.186, 6.634], [7.731, 6.492, 11.222], [6.522, 3.887, 9.737], [8.026, 10.268, 14.829], [1.306, 6.464, 12.112], [9.46, 9.825, 6.415], [7.124, 5.119, 10.636], [7.665, 1.368, 8.247], [1.809, 9.397, 6.156], [8.001, 7.567, 10.024], [6.841, 5.403, 7.138], [6.835, 9.361, 8.166], [0.863, 10.169, 14.805], [0.856, 2.426, 10.132], [6.793, 7.977, 9.021], [0.389, 10.054, 5.631], [3.007, 0.001, 5.924], [8.224, 0.835, 13.648], [3.948, 2.685, 5.915], [3.398, 4.185, 9.256], [1.074, 7.456, 8.36], [0.328, 6.162, 5.594], [9.141, 1.09, 8.921], [9.542, 6.713, 6.472], [3.328, 1.23, 11.05], [3.537, 4.511, 7.688], [5.904, 0.232, 10.243], [7.152, 0.592, 12.445], [10.457, 6.023, 14.186], [3.166, 1.264, 8.079], [1.465, 8.93, 7.719], [0.465, 2.989, 11.561], [3.814, 6.982, 11.881], [2.218, 7.992, 5.394], [9.748, 0.65, 13.05], [7.175, 0.99, 10.876], [8.254, 5.712, 6.359], [1.232, 0.83, 9.837], [6.946, 0.243, 7.296], [3.11, 0.191, 12.325], [9.72, 8.881, 21.91], [2.717, 2.384, 20.342], [7.966, 4.788, 22.337], [7.969, 0.973, 20.822], [9.715, 2.386, 20.339], [4.468, 0.973, 20.825], [4.55, 5.236, 17.058], [6.497, 9.066, 16.499], [2.717, 7.631, 20.325], [0.968, 10.025, 22.342], [7.904, 3.739, 18.381], [7.972, 10.03, 22.343], [9.719, 5.104, 20.522], [6.219, 8.882, 21.914], [6.217, 10.358, 20.533], [0.97, 6.219, 20.805], [4.52, 6.428, 18.711], [7.996, 1.236, 18.702], [4.465, 10.029, 22.348], [2.565, 1.437, 16.469], [9.724, 7.632, 20.322], [2.719, 3.637, 21.923], [6.218, 3.64, 21.918], [7.966, 2.344, 22.294], [2.729, 2.66, 18.219], [9.717, 3.638, 21.921], [9.72, 10.358, 20.527], [3.076, 3.926, 16.418], [2.894, 2.546, 14.821], [6.388, 3.789, 14.328], [4.47, 2.342, 22.298], [1.04, 3.775, 18.205], [6.256, 7.868, 18.222], [0.969, 0.972, 20.821], [9.743, 2.72, 18.153], [9.208, 6.778, 16.511], [0.968, 7.583, 22.281], [9.539, 7.742, 18.227], [0.969, 4.782, 22.339], [7.966, 5.158, 16.877], [6.184, 3.956, 16.417], [6.382, 1.228, 16.723], [6.218, 5.105, 20.517], [7.971, 7.589, 22.276], [6.214, 2.384, 20.338], [2.72, 5.102, 20.525], [2.833, 7.742, 18.211], [7.969, 6.222, 20.803], [0.926, 6.846, 18.5], [4.47, 4.786, 22.339], [4.551, 8.91, 18.312], [2.718, 8.88, 21.913], [0.999, 1.22, 18.618], [8.023, 10.489, 17.037], [0.964, 2.339, 22.295], [4.412, 1.261, 18.588], [4.301, 9.597, 12.028], [7.943, 6.414, 18.68], [6.22, 7.635, 20.324], [4.521, 3.795, 18.483], [9.579, 4.03, 16.501], [9.638, 1.365, 16.653], [7.903, 9.023, 18.549], [7.989, 2.456, 13.944], [4.472, 7.588, 22.276], [7.705, 5.272, 14.722], [6.217, 2.545, 18.213], [2.718, 10.356, 20.529], [4.801, 2.724, 14.557], [6.221, 6.486, 16.688], [4.469, 6.221, 20.804], [0.846, 0.148, 16.737], [10.149, 8.478, 13.068], [2.262, 9.32, 17.206], [4.481, 10.371, 16.616], [9.908, 3.828, 13.356], [1.277, 3.593, 14.467], [5.272, 5.052, 13.187], [3.213, 0.852, 13.766], [7.283, 7.713, 14.778], [9.899, 9.353, 17.132], [0.99, 5.318, 16.257]]}, "notes_on_the_results": {"known_limit": "Where our DFT code holds a lanthanide's 4f shell in the core, it uses pslibrary's PAW files with an added f projector. That projector was set by agreement with VASP, so a repeat in VASP isn't wholly independent. "}, "run_times": ["melt and quench of 2 cells with the learned potential PET-MAD, 64 runs (154 atoms): 2,499 to 5,071 s each on 4 vCPUs (AMD EPYC, Intel Xeon).", "r²SCAN relaxation in our DFT code, 127 runs (154 atoms): 107 to 627 s each on 16 vCPUs (AMD EPYC, Intel Xeon).", "HSE06 single point in our DFT code, 4 runs (154 atoms): 523 to 857 s each on 16 vCPUs (AMD EPYC, Intel Xeon)."]}